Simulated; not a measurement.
{"property": "capture of carriers at a defect's level", "host": "rutile GeO₂", "formula": "GeO2", "space_group": "P4_2/mnm", "defect": "Mo on a site of Ge", "symbol": "Mo_Ge", "level": "(+1/0)", "series": ["Capture at the levels of Mo_Ge in rutile GeO₂", "Capture at the (+1/0) level of Mo_Ge in rutile GeO₂, alone and with a neighbouring defect", "Capture at the (+1/0) level of defects on a site of Ge in rutile GeO₂", "Capture at the (+1/0) level of Mo on a cation's site, in several hosts"], "method": "Every value is calculated by DFT, and not measured, in our plane-wave PAW DFT code. Each is under its method's name: the screened hybrid HSE06; DD-r²SCAN, which is r²SCAN with a share of 1/ε∞ = 0.249 of unscreened exact exchange; the middle-range hybrid HISS; or plain r²SCAN, whose gap is too narrow. The cell has 144 sites, on r²SCAN's lattice, with one mean-value k-point and smooth cutoffs centred on 510 eV (HSE06 and HISS) and 540 eV (DD-r²SCAN and r²SCAN). Each charge's start came from a search of many sites, shapes and spins in r²SCAN and HSE06. HSE06 relaxed those starts. To find two states that a downhill path joins, one charge's structure is then given the other charge and relaxed. Each method relaxed both states at those spins, and followed each along the line through the minima, with closed shells kept unpolarised. Lower electronic states were searched for at both minima's structures, and not at the other points. The points take a looser SCF tolerance than the default, which moved a test's energy by under 0.2 meV. Where the carrier leaves its orbital on the defect, the difference of the two curves is extended as a straight line. Levels have Kumagai and Oba's correction (Phys. Rev. B 89, 195205), and count from that method's own band edges. The ions beyond the cell are added, as a second vibration that a point charge displaces, to the relaxation energies, Huang–Rhys factors, light, barriers and cross-sections. Cross-sections follow Alkauskas, Yan and Van de Walle (Phys. Rev. B 90, 075202), on each method's anharmonic curves. All take HSE06's electron–phonon coupling with the bands within 26 meV of the edge, uncorrected for the cell's charge, and a point charge's Sommerfeld factor at HSE06's harmonic mean mass. That analysis is by our own code. There is no spin–orbit coupling, dispersion term, vibrational entropy or narrowing of the gap by vibrations.", "lab_check": {"result": "This kind missed most of the marks that were set before it was compared with measurements. Only its levels passed. The figures are HSE06's, mostly for Si, Ge and GaN, and no gate oxide or silicon nitride was checked.", "levels": "Passed in HSE06 and DD-r²SCAN, and missed in the other two. 55 of 57 were found, and missed by 0.13 eV on average (10% of the gap), and by up to 0.67. DD-r²SCAN's missed by 0.13, HISS's by 0.18 and r²SCAN's by 0.28. Differences within a host missed by 0.14 eV, which is 90% of their mean size, though those over 0.2 eV had the right sign in 93% of pairs. The only three in oxides (Ga₂O₃ and ZnO) were all about 0.4 eV too shallow (34 to 71% of their depth). HSE06's gaps of GaN and AlN are 8% too narrow, and the other hybrids' 5 to 16% too wide. Oxides' gaps may be further off.", "relaxation_energies": "Missed. 20 were too large by 0.17 eV on average (53% of the measured mean), as an offset and not a factor, and the other hybrids' were larger still. In GaN about 0.07 eV of that comes from how the measured ones are defined. Changes within a host were good to 28%, and those over 0.1 eV had the right sign in 96% of pairs. Ten phonon energies were 37% too low, largely as they leave out the ions beyond the cell.", "light": "Missed. All 16 energies were too low, by 0.45 eV on average (17%; DD-r²SCAN's missed by 12% and HISS's by 11%) and by up to 1.3 in ZnO, though changes over 0.2 eV within a host all had the right sign. Ten widths in GaN were within 11% on average, but their order was unreliable.", "cross_sections": "Missed badly. 30 of 44 got a value. The 16 that release under three times their relaxation energy were off by a median factor of 10, and by up to 10⁵. The other 14 were off by a median factor of about 6,000, and by up to 10¹⁰ or more, nearly all too low, as were all 7 at attractive centres.", "barriers": "Missed. The cross-sections' own had a value for only 11, which missed by 0.02 eV on average, or as much as their size. Of the 16 classical barriers on the curves, 8 were under 0.1 eV, and the rest were 0.12 to 2.3 eV. So a high barrier or a small cross-section here doesn't show that the real capture is slow."}, "known_error": "A random sample, of 69 levels of 25 defects, was repeated in HSE06 in a cell about twice as large, at one k-point. In gaps over 2 eV the levels moved by 0.3% of the gap on average, the relaxation energies by 1.5% of their mean and the barriers by 5% of theirs. In narrower gaps those were 1.3%, 7% and 27%, the last mostly in a few cases. Cross-sections typically moved under twofold, but at worst by over 10⁵ (in Ge). By the later, fuller set of those repeats, about one in nine distances between the minima, and one in seven Huang–Rhys factors, moved by 10% or more. Searching 26 crossings in all coordinates changed their barriers by about 20% of their mean, and lowered 5 by over 0.1 eV. In a small cell, VASP's HSE06 repeated 172 sums of the two relaxation energies to 0.3% of their mean in the wider gaps, and to 0.5% in the narrower. In one more it ended in another electronic state, and was 55% higher. A barrier that rests on an extended curve is rough. Searching 47 defects again, with three times the random moves, found a state that was over 0.1 eV lower at 5 of their 154 stable charges (3%), all in oxides.", "definitions": "Q is the mass-weighted distance along the straight line from the higher charge's minimum (x = 0) to the lower's (x = 1). A charge's relaxation energy is its energy at the other's structure above its own minimum. Its phonon energy is from the cell's curvature along Q about that minimum, and its Huang–Rhys factor counts the phonons in its relaxation. A barrier on the curves is the least classical energy at which the two states meet, with the carrier at its band's edge. Tunnelling or a crossing off the line can make a real activation energy far lower, and a repulsive centre's field adds to it. Marcus's is (released − λ)²/4λ, for the mean relaxation energy λ, where the two are within twofold. A capture is inverted if it releases more than the final charge's relaxation energy. Light's energies are vertical ones, between the level and that band's edge. They're given where they lie in the gap and both charges keep the carrier on the defect, and don't show that it glows. A width is at half height, for a Gaussian. It takes one vibration along the line for all those in the cell, and so is narrower than they would give wherever soft and stiff ones both take part. A cross-section is for direct capture by many phonons alone, into one final structure, and is the coefficient over √(3kT/m), with the density-of-states mass. It leaves out capture through excited or hydrogen-like states, other vibrations, Auger capture and light, so a real one can be far larger. The carrier is taken to be in its band, though many oxides trap holes by themselves. A host's atom between the sites, with an empty site beside it, has sometimes just swung aside by about 1 Å, with its bonds whole. A small v is a vacancy.", "band_gap_eV": {"HSE06": 3.77, "DD-r²SCAN": 5.0, "HISS": 5.04, "r²SCAN": 2.5}, "level_above_valence_band_eV": {"HSE06": 2.46, "DD-r²SCAN": 2.84, "HISS": 2.78, "r²SCAN": 1.79}, "distance_between_the_minima_u½Å": {"HSE06": 0.85, "DD-r²SCAN": 0.87, "HISS": 0.88, "r²SCAN": 0.82}, "longest_move_of_an_atom_Å": {"HSE06": 0.05, "DD-r²SCAN": 0.06, "HISS": 0.06, "r²SCAN": 0.05}, "part_of_each_relaxation_energy_from_ions_beyond_the_cell_eV": 0.32, "states": [{"charge": 1, "net_spin_μB": 1, "structure_in_HSE06": "One Mo lies on a 6-fold site of Ge, with 6 O at 1.92 to 1.94 Å.", "relaxation_energy_eV": {"HSE06": 0.85, "DD-r²SCAN": 0.89, "HISS": 0.94, "r²SCAN": 0.77}, "phonon_energy_meV": {"HSE06": 79, "DD-r²SCAN": 80, "HISS": 82, "r²SCAN": 76}, "Huang_Rhys_factor": {"HSE06": 10.0, "DD-r²SCAN": 11.0, "HISS": 11.0, "r²SCAN": 9.5}}, {"charge": 0, "net_spin_μB": 2, "structure_in_HSE06": "One Mo lies on a 6-fold site of Ge, with 6 O at 1.97 to 1.99 Å.", "relaxation_energy_eV": {"HSE06": 0.85, "DD-r²SCAN": 0.9, "HISS": 0.94, "r²SCAN": 0.78}, "phonon_energy_meV": {"HSE06": 78, "DD-r²SCAN": 80, "HISS": 81, "r²SCAN": 76}, "Huang_Rhys_factor": {"HSE06": 10.0, "DD-r²SCAN": 11.0, "HISS": 11.0, "r²SCAN": 9.6}}], "electron_capture": {"reaction": "Mo_Ge(+1) + e⁻ → Mo_Ge(0)", "centre": "attractive", "energy_released_eV": {"HSE06": 1.31, "DD-r²SCAN": 2.16, "HISS": 2.26, "r²SCAN": 0.71}, "barrier_on_the_curves_eV": {"HSE06": 0.06, "r²SCAN": 0.0}, "Marcus's_barrier_eV": {"HSE06": 0.06, "DD-r²SCAN": 0.44, "HISS": 0.46, "r²SCAN": 0.0}, "emitted_light_eV": {"HSE06": 0.46, "DD-r²SCAN": 1.25, "HISS": 1.31}, "its_width_at_0_K_eV": {"DD-r²SCAN": 0.65, "HISS": 0.67}, "absorbed_light_that_frees_the_carrier_eV": {"HSE06": 2.16, "DD-r²SCAN": 3.05, "HISS": 3.19, "r²SCAN": 1.49}, "doubts_on_the_cross_section": "The coupling along the line is very weak, as it is where symmetry forbids it, so other vibrations, or a band just past the edge, may carry the capture. An attractive centre often captures much faster through its hydrogen-like states.", "direct_multiphonon_cross_section_at_300_K_cm²": {"HSE06": 5.8e-23, "DD-r²SCAN": "under 1e-24", "HISS": "under 1e-24", "r²SCAN": 1.3e-22}, "in_HSE06": {"coupling_eV_per_u½Å": 0.0, "coupling_taken_at": "Mo_Ge(0)", "Sommerfeld_factor_at_300_K": 6.5, "coefficient_at_300_K_cm³_per_s": 1.3e-15, "cross_section_cm²": {"150 K": 1.1e-22, "450 K": 4.4e-23}, "its_activation_energy_near_300_K_eV": -0.02}}, "hole_capture": {"reaction": "Mo_Ge(0) + h⁺ → Mo_Ge(+1)", "centre": "neutral", "energy_released_eV": {"HSE06": 2.46, "DD-r²SCAN": 2.84, "HISS": 2.78, "r²SCAN": 1.79}, "Marcus's_barrier_eV": {"HSE06": 0.76, "DD-r²SCAN": 1.05, "HISS": 0.9, "r²SCAN": 0.33}, "emitted_light_eV": {"HSE06": 1.61, "DD-r²SCAN": 1.95, "HISS": 1.85, "r²SCAN": 1.02}, "its_width_at_0_K_eV": {"HSE06": 0.62, "DD-r²SCAN": 0.64, "HISS": 0.66, "r²SCAN": 0.59}, "absorbed_light_that_frees_the_carrier_eV": {"HSE06": 3.31, "DD-r²SCAN": 3.74, "HISS": 3.73}, "doubts_on_the_cross_section": "The coupling along the line is very weak, as it is where symmetry forbids it, so other vibrations, or a band just past the edge, may carry the capture. With the coupling at Mo_Ge(0) instead, HSE06 gives 1.9e-24 cm².", "direct_multiphonon_cross_section_at_300_K_cm²": {"HSE06": 3.1e-23, "DD-r²SCAN": "under 1e-24", "HISS": 4.7e-24, "r²SCAN": 1e-20}, "in_HSE06": {"coupling_eV_per_u½Å": 0.0012, "coupling_taken_at": "Mo_Ge(+1)", "Sommerfeld_factor_at_300_K": 1.0, "coefficient_at_300_K_cm³_per_s": 3.2e-16, "cross_section_cm²": {"150 K": 2.7e-23, "450 K": 6.7e-23}, "its_activation_energy_near_300_K_eV": 0.03}}, "agreement_between_methods": {"the_level_lies": {"in the gap's upper half": "HSE06, DD-r²SCAN, HISS and r²SCAN"}, "the_lower_barrier_on_the_curves_is": {"the electron's": "HSE06, DD-r²SCAN, HISS and r²SCAN"}, "the_electron's_capture_is": {"inverted": "HSE06, DD-r²SCAN and HISS", "not inverted": "r²SCAN"}, "the_hole's_capture_is": {"inverted": "HSE06, DD-r²SCAN, HISS and r²SCAN"}, "range_of_λ_among_the_hybrids_as_percent_of_its_mean": 10}, "atoms_in_HSE06": {"orbital_that_takes_the_carrier": "By Löwdin's projections at x = 0.5 and one k-point, which can make like atoms differ, it has 66% on Mo1 (mostly d), 5% on O6 (mostly p), 5% on O3 (mostly p), 5% on O5 (mostly p) and 5% on O4 (mostly p), and 1% on the half of the atoms that is furthest from the defect.", "bonds_and_near_distances_that_change_most_Å_from_+1_to_0": ["Ge1–O3 1.938 → 1.882", "Ge4–O6 1.938 → 1.882", "Ge2–O4 1.938 → 1.883", "Ge3–O5 1.938 → 1.883", "O3–Mo1 1.936 → 1.989", "O6–Mo1 1.936 → 1.989"], "columns": "atom | place at x = 0, in Å from the defect's middle | move to x = 1, in Å | moments at x = 0 and 1, in μB | Bader charges likewise", "nearest_atoms": ["Mo1 | 0.00 0.00 0.00 | 0.00 0.00 0.00 | 0.82 1.57 | 2.76 2.44", "O1 | 1.36 1.36 0.00 | 0.03 0.03 0.00 | -0.01 0.01 | -1.24 -1.27", "O2 | -1.36 -1.36 0.00 | -0.03 -0.03 0.00 | -0.01 0.01 | -1.24 -1.27", "O3 | -0.86 0.86 -1.50 | -0.02 0.02 -0.04 | 0.02 0.06 | -1.23 -1.29", "O4 | -0.86 0.86 1.50 | -0.02 0.02 0.04 | 0.02 0.06 | -1.23 -1.29", "O5 | 0.86 -0.86 -1.50 | 0.02 -0.02 -0.04 | 0.02 0.06 | -1.23 -1.29", "O6 | 0.86 -0.86 1.50 | 0.02 -0.02 0.04 | 0.02 0.06 | -1.23 -1.29", "Ge1 | -2.23 2.23 -1.45 | 0.02 -0.02 -0.01 | 0.01 0.01 | 2.63 2.64", "Ge2 | -2.23 2.23 1.45 | 0.02 -0.02 0.01 | 0.01 0.01 | 2.63 2.64", "Ge3 | 2.23 -2.23 -1.45 | -0.02 0.02 -0.01 | 0.01 0.01 | 2.63 2.64", "Ge4 | 2.23 -2.23 1.45 | -0.02 0.02 0.01 | 0.01 0.01 | 2.63 2.64"]}, "curves_in_HSE06": {"columns": "x | Q in u½Å | the cell's energy in eV above its own minimum, of Mo_Ge(+1) | of Mo_Ge(0). Brackets mark a point that the curve leaves out, as one charge's electrons are changing their state there or before it, and a dash one that wasn't obtained.", "points": ["-2.17 | -1.84 | 2.605 | –", "-1.60 | -1.36 | 1.404 | (3.175)", "-1.05 | -0.90 | 0.603 | 2.237", "-0.51 | -0.44 | 0.142 | 1.215", "0.00 | 0.00 | 0.000 | 0.529", "0.25 | 0.21 | 0.033 | 0.298", "0.50 | 0.43 | 0.133 | 0.132", "0.75 | 0.64 | 0.297 | 0.033", "1.00 | 0.85 | 0.526 | 0.000", "1.52 | 1.29 | 1.198 | 0.140", "2.07 | 1.76 | 2.211 | 0.599", "2.63 | 2.24 | 3.551 | 1.400", "3.22 | 2.74 | 5.274 | 2.600"]}, "host_crystal": {"primitive_cell_Å": ["0.0000 0.0000 2.8701", "4.4116 0.0000 0.0000", "0.0000 4.4116 0.0000"], "supercell_matrix": [[3, 0, 2], [-3, 2, 0], [-3, 0, 2]], "nearest_image_Å": 12.3, "means_over_directions_in_r²SCAN": {"optical_permittivity": 4.02, "static_permittivity": 13.1, "mean_longitudinal_optical_phonon_meV": 91}, "masses_of_one_band_and_valley_in_HSE06": {"electron": {"density_of_states": 0.27, "harmonic_mean": 0.27}, "hole": {"density_of_states": 1.3, "harmonic_mean": 1.3}}}, "run_times": ["HSE06 relaxation and search for lower electronic states in our DFT code, 3 runs (144 atoms): 28 to 35 s each on one H100.", "HSE06 in our DFT code: both charges' relaxations, the points of both curves, and the searches for lower electronic states (144 atoms): 268 s on one H100.", "HSE06 relaxation of the perfect supercell, and band edges in the primitive cell, in our DFT code (144 atoms): 15 s on one H100.", "HSE06 electron–phonon couplings with the band edges in our DFT code (144 atoms): 154 s on one H100.", "DD-r²SCAN in our DFT code: both charges' relaxations, the points of both curves, and the searches for lower electronic states (144 atoms): 299 s on one H100.", "DD-r²SCAN relaxation of the perfect supercell, and band edges in the primitive cell, in our DFT code (144 atoms): 16 s on one H100.", "HISS in our DFT code: both charges' relaxations, the points of both curves, and the searches for lower electronic states (144 atoms): 276 s on one H100.", "HISS relaxation of the perfect supercell, and band edges in the primitive cell, in our DFT code (144 atoms): 26 s on one H100.", "r²SCAN in our DFT code: both charges' relaxations, the points of both curves, and the searches for lower electronic states (144 atoms): 896 s on 32 vCPUs (AMD EPYC 9755).", "r²SCAN relaxation of the perfect supercell, and band edges in the primitive cell, in our DFT code (144 atoms): 33 s on 32 vCPUs (Intel Xeon)."]}